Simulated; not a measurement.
{"formula": "Ni5RhGa2", "space_group": "Pbam", "property": "orbital make-up of the electronic states", "method": {"name": "r²SCAN, with Löwdin's projections of the states", "program": "our DFT code", "known_error": "In our tests on 61 crystals, our DFT code and VASP agreed within 0.05 eV on a centre and 1 point on a share nine times in ten, but another choice of orbitals often changes a share by 10 to 60% of itself, and typically moves a centre by 0.1 eV, or by 0.3 for an early metal's d and 0.7 for a metal's p."}, "notes": ["Our DFT code projects the states on free atoms' orbitals, made orthogonal by Löwdin's method, and our own script averages over energy, so counts and shares are approximate.", "A shell's centre is the mean energy of the middle 80% of its filled states, over all its element's atoms, and its marks are the means around their 10% and 90% points. Its count includes its share of the bonds, so a formally empty shell has one too.", "Energies are from the Fermi level, and states are counted down to −12 eV, or −17 for Ga 4s and Ga 4p. A shell may have gaps between its marks, so its centre is a mean and needn't be a level. Weight in a distant band can pull a mark far out, and the centre too.", "Densities of states are of both spins, and are converged to about 5%, except beside narrow peaks and in dips. Those at the Fermi level are averaged over about 0.1 eV, so beside a steep edge they take in its tail.", "The rest of the states lies in shells that aren't named, such as most elements' outer s, or in no orbital, as between the atoms. Most metals' empty p shells aren't projected on, so their neighbours' counts and shares take in part of that weight.", "The remaining notes are on the crystal's structure and ground state.", "r²SCAN can give a metal moments that are too large, or that the real one lacks, and can choose the wrong order."], "structure": {"cell": {"a": 5.139, "b": 10.252, "c": 3.531}, "sites": [["Ni", "2a", 0, 0, 0], ["Ni", "4g", 0.0177, 0.2466, 0], ["Ni", "4h", 0.2331, 0.8707, 0.5], ["Rh", "2c", 0, 0.5, 0], ["Ga", "4h", 0.2451, 0.6271, 0.5]], "relaxed_in": "r²SCAN", "starting_structure": "a calculated one from the Alexandria database"}, "values": {"filled_shells": {"Ni 3d": {"electrons_per_atom": 8.8, "centre_eV": -1.88, "lower_mark_eV": -3.7, "upper_mark_eV": -0.6}, "Rh 4d": {"electrons_per_atom": 8.4, "centre_eV": -2.77, "lower_mark_eV": -5.0, "upper_mark_eV": -0.6}, "Ga 4s": {"electrons_per_atom": 1.3, "centre_eV": -7.48, "lower_mark_eV": -9.6, "upper_mark_eV": -2.5}, "Ga 4p": {"electrons_per_atom": 2.4, "centre_eV": -4.23, "lower_mark_eV": -7.2, "upper_mark_eV": -1.8}}, "states_at_the_fermi_level_per_eV_per_atom": 0.59, "mean_states_per_eV_per_atom_in_ranges_from_the_fermi_level": {"−1.5 to 0 eV": 1.94, "−0.3 to 0 eV": 0.82, "0 to 0.3 eV": 0.54, "0 to 1.5 eV": 0.43}, "shares_at_the_fermi_level_percent": {"Ni 3d": 62, "Rh 4d": 14, "Ga 4s": 6, "Ga 4p": 6, "the rest": 13}, "states_at_the_fermi_level_per_eV_per_atom_of_its_element": {"Ni 3d": 0.58, "Rh 4d": 0.66, "Ga 4s": 0.14, "Ga 4p": 0.13}}, "ground_state": {"method": "r²SCAN", "program": "our DFT code", "energy_above_hull_meV_per_atom": 47, "magnetic_order": "ferromagnetic"}, "notes_on_the_results": {"notes": ["Within 1.5 eV of the Fermi level the density of states, per eV and atom and averaged over about 0.1 eV, is highest (2.61) at −1.05 eV. It stays above half of that from −1.98 to −0.38 eV, which reaches beyond those 1.5 eV. Within 1.5 eV of the Fermi level it is lowest (0.26) at +1.15 eV."]}, "run_times": {"this_property": ["Our DFT code, r²SCAN single point with density of states (16 atoms, 280 k-points, 1,729-point k-mesh for the density of states, spin-polarised): 1.8 min on 16 vCPUs (AMD EPYC)."]}}